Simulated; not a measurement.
{"formula": "Y3HfRh4", "space_group": "P4/mmm", "property": "surface energy and work function", "of": {"face": "(1 0 0)", "terminations": ["4 Rh, with Y3Hf at 1.67 Å beneath it as cut", "Y3Hf, with 4 Rh at 1.67 Å beneath it as cut"]}, "method": {"name": "r²SCAN on a slab", "program": "dft", "known_error": "In our r²SCAN tests, work functions were 0.2 eV too low on average and up to 0.7 (37 faces of 16 crystals), and five elements' mean surface energies within 21% of measurement; compounds' are untested."}, "notes": ["The surface stress is rough: in our test on one face of a metal, it went from 0.8 to 1.9 N/m with the mesh and the thickness.", "The slab's two sides differ, so its energy and stress are their means, and any pair of numbers is in the order of the terminations.", "The slab is bare and stoichiometric. A learned potential (PET-OMat) chose its cut and starting positions, from which r²SCAN relaxed it, with its middle held. A reconstruction may have been missed, and no other thickness was tried.", "The values leave out spin–orbit coupling."], "values": {"mean_surface_energy_J_per_m2": 2.03, "work_function_eV": [4.0, 3.62], "mean_tensile_surface_stress_averaged_over_directions_N_per_m": -0.4, "outer_atoms_move_out_from_slab_middle_A": [{"Rh": -0.37}, {"Y": 0.01, "Hf": -0.25}]}, "structure": {"cell": {"a": 3.339, "c": 13.823}, "sites": [["Y", "1a", 0, 0, 0], ["Y", "2g", 0, 0, 0.2532], ["Hf", "1b", 0, 0, 0.5], ["Rh", "2h", 0.5, 0.5, 0.1285], ["Rh", "2h", 0.5, 0.5, 0.3915]], "relaxed_in": "r²SCAN", "starting_structure": "a calculated one from the Alexandria database", "slab": {"atoms": 32, "thickness_A": 13.4, "surface_cell": {"a": 3.34, "b": 13.82, "gamma": 90.0}}}, "ground_state": {"method": "r²SCAN", "program": "dft", "energy_above_hull_meV_per_atom": 6, "magnetic_order": "none"}, "notes_on_the_results": {"notes": ["The cut breaks 26.0 Y–Rh (2.92 to 3.04 Å), 8.7 Hf–Rh (2.80 Å), 8.7 Rh–Rh (3.34 Å), 6.5 Y–Y (3.34 Å) and 2.2 Hf–Hf (3.34 Å) bonds per nm², for the two new faces together.", "Another cut of this face gives 1.75 J/m²."]}, "run_times": {"this_property": ["The learned potential PET-OMat, first guess at the structure, which DFT may not use (8 atoms): 9 s on 4 vCPUs (AMD EPYC).", "The learned potential PET-OMat, screening and relaxations of candidate slabs, 3 runs (at most 112 atoms): from 22 s (1 face) to 3.8 min (15 faces) on 16 vCPUs (AMD EPYC), summing to 4.7 min.", "r²SCAN relaxation in a fixed cell, 5 runs (cell with vacuum): from 11 s (16 atoms, 64 k-points, 4 steps) to 34 s (32 atoms, 33 k-points, 4 steps) on 16 vCPUs (AMD EPYC), summing to 1.7 min.", "r²SCAN relaxation in a fixed cell (8 atoms, 121 k-points, cell with vacuum, 5 steps): 51 s on 4 vCPUs (Intel Xeon).", "r²SCAN single point, 6 runs: from 12 s (16 atoms, 144 k-points, cell with vacuum) to 87 s (40 atoms, 48 k-points, cell with vacuum) on 16 vCPUs, summing to 3.7 min.", "r²SCAN single point, 4 runs (8 atoms): from 58 s (1,445 k-points) to 3.1 min (1,344 k-points) on 4 vCPUs (Intel Xeon), summing to 7.1 min.", "Together these used 3.2 vCPU-hours.", "These runs were for 6 cuts of its faces together."]}}